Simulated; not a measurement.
{"material": "amorphous SiO₂/largely crystalline HfO₂ with an oxide layer of 50% Al and 50% Be, at 3.6×10¹⁴ cations/cm²", "family": "thinner and thicker dipole layers between amorphous silica and largely crystalline hafnia", "design": {"dopant": "Be", "codopant": "Al", "share": 50, "cations": 4}, "added_cations_1e14_per_cm2": {"Al": 1.81, "Be": 1.81}, "method": "Learned potentials made this structure. NEP89 quenched the two films, and PET-MAD relaxed them, and then, with every mass set to 25 u, melted the middle of the stack at 5000 K, held it at 3200 K for 4.5 ps, cooled it to 1400 K in 9 ps and then to 100 K, and relaxed it. r²SCAN at 500 eV (PAW, Γ point, dipole correction) then relaxed it for up to 12 steps, towards 0.12 eV/Å. Atoms tagged 0 stayed where the potentials put them, and those tagged 2 moved as one body. The undoped stacks' and crystalline oxides' values were calculated beforehand in the DFT code, with the same PAW files. A threshold shift is the vacuum step of a blank, which is the same stack with a layer of HfO₂, less this stack's. The blank's layer has as many cations as this one. What HSE06 adds to the blank is taken from a blank with eight. No cell was tested for whether bonds still join the silica to the hafnia.", "check_against_measurements": "At this dose the method failed its check. With La, Al and Y, mean shifts from the blank were 0.165 V off, where predicting no shift gives 0.166, though the three came out in the measured order. From the stack with no layer, which wasn't the check's zero, they were 0.05 V off. The measured values were interpolated or scaled from other doses, and the other elements and quantities are unchecked at this one. Measured with Al alone, in other stacks: +40 mV for each 10¹⁴/cm² (Suarez-Segovia et al., IEEE Electron Device Letters), and +0.12 V for 0.56 nm of its oxide (Zheng et al., IEEE Transactions on Electron Devices, 2022). No measured shift was compared for Be.", "limits": "There is no silicon channel, gate metal or fixed charge, and the layer was put at the interface by hand. The potentials have no explicit long-range electrostatics. PET-MAD's energies favour large dipoles more than r²SCAN's do, so it probably exaggerates differences between layers. The slab's free faces can set its gap. The melt's height is fixed by an assumed volume for each oxide, which the added thickness mostly repeats.", "note": "This is one small glass. Its step scatters from glass to glass by 0.6 to 1.2 V, depending on the layer, so only the mean of many is a prediction. A state's shares are as the DFT code divides it among the atoms, and another division would give other shares.", "zero_of_the_shifts": "The blank only adds HfO₂ to HfO₂, which should shift nothing, yet its vacuum step lies 0.21 ± 0.05 V from that of the stack with no layer, for an unknown cause. So the zero of these shifts is unsure by about that much, and those from the blank were mostly more negative than the measured ones.", "threshold_shift_of_all_cells_V": {"mean": 0.135, "standard_error": 0.071, "cells": 126, "mean_from_the_stack_with_no_layer": 0.341}, "left_out_of_the_mean_because": "the gap was under 0.2 eV", "r2SCAN": {"vacuum_step_hafnia_less_silica_eV": -3.333, "slab_gap_eV": 0.035, "highest_filled_state_shares": {"Si": 0.04, "O": 0.96, "Hf": 0.0, "Al": 0.0, "Be": 0.0}, "lowest_empty_state_shares": {"Si": 0.0, "O": 0.39, "Hf": 0.61, "Al": 0.0, "Be": 0.0}, "threshold_shift_V": 2.073, "largest_force_left_eV_per_angstrom": 0.089, "dopants": {"Al": {"effective_coordination_number": 4.17, "oxygen_bond_angstrom": 1.8, "share_of_its_oxygens_on_Si": 0.33, "share_of_its_oxygens_on_Hf": 0.78}, "Be": {"effective_coordination_number": 3.66, "oxygen_bond_angstrom": 1.646, "share_of_its_oxygens_on_Si": 0.17, "share_of_its_oxygens_on_Hf": 1.0}}, "Si_O_Si_bridges": 42, "oxygens_on_one_Si": 11, "O_O_bonds": 0}, "structure_from_the_learned_potentials": {"cell_angstrom": [10.5, 10.5, 27.0], "elements": "Si O Si O O O O O O Si O O O O Si Si O Si O Si O O O O Si O Si Si O O Si O O Si Si Si O O O Si O Si O O O Si Si Si Si O O O O O O O O O O O Si Si O O Si O O Si O O O O O O O Hf Hf O O Hf O O O Hf O O Hf O Hf O O Hf O Hf O O Hf Hf O O Hf O O Hf O O O O Hf Hf Hf O O O O O Hf O Hf O O O O O O O O Hf Hf O O O Hf Hf Hf O O O O O O Hf Hf O O O Al O O O Al Be Be", "tags": "000101000011010100011110011110011111011001010010000110010001110111100011112121111121212121212111112212112121222211122122222112111221221212221222111111111", "positions_angstrom": [[9.522, 5.212, 6.245], [1.116, 10.161, 7.456], [8.882, 2.516, 6.239], [1.028, 1.042, 14.084], [2.77, 6.05, 5.413], [3.536, 1.767, 16.142], [8.828, 3.955, 5.462], [6.67, 3.954, 8.811], [2.35, 8.626, 5.531], [1.227, 9.735, 5.866], [10.284, 0.473, 16.498], [0.333, 3.847, 11.394], [7.623, 1.512, 5.972], [4.579, 8.361, 9.841], [9.323, 7.994, 6.185], [3.49, 4.416, 8.953], [2.025, 3.406, 5.151], [4.542, 7.228, 8.696], [2.175, 1.933, 7.201], [2.362, 0.392, 11.093], [7.142, 4.45, 12.242], [0.805, 1.948, 9.368], [2.225, 1.984, 11.542], [5.944, 7.46, 7.877], [6.15, 8.318, 6.497], [6.015, 9.675, 14.807], [2.211, 7.21, 12.865], [7.902, 1.269, 13.316], [2.577, 0.21, 9.492], [8.635, 5.38, 7.613], [1.447, 2.0, 5.744], [10.473, 6.182, 9.849], [6.542, 2.346, 10.657], [0.1, 5.469, 11.336], [7.725, 3.26, 11.286], [1.362, 2.982, 10.512], [1.71, 0.561, 5.023], [4.312, 3.076, 9.32], [5.489, 8.79, 12.386], [3.375, 7.465, 5.981], [9.518, 6.581, 5.403], [8.041, 5.464, 13.135], [7.717, 8.217, 6.078], [4.308, 5.76, 9.343], [3.365, 7.484, 7.607], [2.111, 4.739, 6.127], [8.565, 3.402, 15.47], [8.258, 4.146, 8.588], [6.875, 0.624, 7.138], [3.033, 4.495, 7.422], [9.944, 7.774, 7.691], [8.65, 10.287, 13.369], [8.6, 2.229, 12.199], [5.924, 9.937, 6.59], [8.842, 2.826, 7.836], [8.108, 7.47, 9.837], [4.935, 7.755, 5.526], [0.576, 4.932, 6.625], [10.242, 9.147, 5.497], [1.09, 10.113, 11.735], [9.381, 7.137, 9.079], [5.851, 2.648, 9.226], [5.98, 1.523, 8.13], [1.368, 6.099, 12.096], [4.29, 8.794, 11.338], [8.678, 4.014, 10.158], [8.165, 2.005, 14.769], [1.67, 0.915, 8.354], [10.326, 1.927, 5.867], [8.086, 10.448, 7.983], [2.19, 4.211, 9.872], [1.232, 8.08, 13.905], [0.864, 8.375, 16.757], [9.378, 5.814, 12.324], [1.462, 4.693, 21.972], [7.598, 8.473, 14.576], [8.468, 6.138, 20.442], [1.415, 6.348, 18.416], [3.864, 10.418, 11.589], [10.445, 1.945, 17.681], [8.395, 4.682, 14.531], [2.839, 5.731, 16.354], [6.711, 2.303, 19.966], [10.154, 7.067, 17.789], [1.456, 2.25, 21.91], [9.059, 8.867, 17.769], [3.211, 3.546, 21.549], [0.097, 6.121, 15.991], [6.712, 3.553, 21.553], [5.575, 5.28, 15.552], [4.966, 9.944, 21.969], [3.837, 4.948, 14.649], [10.209, 7.545, 19.951], [3.226, 2.597, 17.943], [6.57, 10.364, 17.212], [7.514, 3.499, 16.766], [0.203, 9.953, 13.52], [2.786, 2.036, 14.211], [6.716, 10.272, 20.156], [8.468, 9.95, 21.967], [6.654, 1.94, 17.903], [3.216, 5.017, 20.157], [4.148, 3.31, 13.599], [4.658, 10.421, 16.2], [10.212, 10.272, 20.145], [4.982, 6.433, 18.268], [3.21, 2.296, 19.961], [9.598, 8.657, 15.084], [4.966, 0.887, 20.447], [10.215, 8.799, 21.535], [1.463, 0.884, 20.434], [10.204, 2.299, 19.955], [1.682, 1.173, 18.365], [7.384, 6.874, 13.539], [6.998, 7.616, 16.321], [8.464, 2.257, 21.918], [4.966, 6.135, 20.445], [5.205, 3.609, 17.88], [3.217, 8.798, 21.539], [6.726, 7.551, 19.96], [3.219, 7.544, 19.956], [3.217, 10.268, 20.148], [4.96, 4.696, 21.977], [10.029, 3.403, 16.175], [8.506, 1.388, 18.367], [1.465, 7.502, 21.904], [4.792, 1.073, 18.282], [3.142, 7.169, 17.681], [6.335, 5.239, 17.273], [8.475, 7.507, 21.917], [6.714, 5.023, 20.163], [3.855, 0.243, 14.269], [8.463, 0.891, 20.44], [1.464, 6.13, 20.438], [7.172, 8.566, 17.994], [4.958, 2.253, 21.922], [1.525, 3.594, 17.59], [4.97, 7.503, 21.915], [8.465, 4.701, 21.974], [10.214, 5.017, 20.153], [8.242, 6.253, 18.236], [6.72, 8.8, 21.545], [10.211, 3.547, 21.545], [1.466, 9.944, 21.959], [2.01, 3.85, 14.868], [6.359, 1.095, 13.035], [1.12, 4.636, 16.18], [3.816, 8.853, 16.9], [2.892, 8.104, 11.731], [3.418, 6.54, 13.661], [5.239, 10.309, 13.25], [0.448, 7.632, 15.327], [10.144, 9.482, 16.608]]}, "structure_after_r2SCAN": {"cell_angstrom": [10.5, 10.5, 27.0], "elements": "Si O Si O O O O O O Si O O O O Si Si O Si O Si O O O O Si O Si Si O O Si O O Si Si Si O O O Si O Si O O O Si Si Si Si O O O O O O O O O O O Si Si O O Si O O Si O O O O O O O Hf Hf O O Hf O O O Hf O O Hf O Hf O O Hf O Hf O O Hf Hf O O Hf O O Hf O O O O Hf Hf Hf O O O O O Hf O Hf O O O O O O O O Hf Hf O O O Hf Hf Hf O O O O O O Hf Hf O O O Al O O O Al Be Be", "tags": "000101000011010100011110011110011111011001010010000110010001110111100011112121111121212121212111112212112121222211122122222112111221221212221222111111111", "positions_angstrom": [[9.522, 5.212, 6.245], [1.116, 10.161, 7.456], [8.882, 2.516, 6.239], [1.3, 0.827, 14.077], [2.77, 6.05, 5.413], [3.784, 1.661, 16.205], [8.828, 3.955, 5.462], [6.67, 3.954, 8.811], [2.35, 8.626, 5.531], [1.227, 9.735, 5.866], [10.591, 0.413, 16.557], [0.374, 3.814, 11.402], [7.623, 1.512, 5.972], [4.599, 8.374, 9.832], [9.323, 7.994, 6.185], [3.502, 4.409, 8.947], [2.025, 3.406, 5.151], [4.542, 7.228, 8.696], [2.175, 1.933, 7.201], [2.469, 0.384, 11.042], [7.315, 4.336, 12.347], [0.804, 1.907, 9.39], [2.283, 1.958, 11.525], [5.944, 7.46, 7.877], [6.15, 8.318, 6.497], [6.266, 9.548, 14.864], [2.374, 7.076, 12.838], [8.139, 1.198, 13.304], [2.67, 0.252, 9.444], [8.635, 5.38, 7.613], [1.447, 2.0, 5.744], [10.537, 6.142, 9.791], [6.567, 2.344, 10.675], [0.196, 5.44, 11.268], [7.809, 3.19, 11.276], [1.393, 2.944, 10.507], [1.71, 0.561, 5.023], [4.334, 3.086, 9.345], [5.658, 8.793, 12.345], [3.375, 7.465, 5.981], [9.518, 6.581, 5.403], [8.238, 5.388, 13.155], [7.717, 8.217, 6.078], [4.294, 5.767, 9.358], [3.365, 7.484, 7.607], [2.111, 4.739, 6.127], [8.89, 3.34, 15.458], [8.258, 4.146, 8.588], [6.875, 0.624, 7.138], [3.033, 4.495, 7.422], [9.944, 7.774, 7.691], [8.868, 10.206, 13.388], [8.732, 2.12, 12.108], [5.924, 9.937, 6.59], [8.842, 2.826, 7.836], [8.154, 7.348, 9.887], [4.935, 7.755, 5.526], [0.576, 4.932, 6.625], [10.242, 9.147, 5.497], [1.219, 10.038, 11.663], [9.398, 7.091, 9.058], [5.87, 2.636, 9.229], [5.98, 1.523, 8.13], [1.497, 6.064, 11.988], [4.419, 8.812, 11.339], [8.704, 4.004, 10.154], [8.525, 1.955, 14.727], [1.67, 0.915, 8.354], [10.326, 1.927, 5.867], [8.086, 10.448, 7.983], [2.194, 4.182, 9.858], [1.421, 7.94, 13.904], [1.13, 8.33, 16.739], [9.519, 5.824, 12.304], [1.808, 4.646, 22.017], [7.846, 8.368, 14.613], [8.813, 6.092, 20.487], [1.762, 6.326, 18.463], [3.946, 10.411, 11.592], [10.762, 1.88, 17.721], [8.71, 4.645, 14.551], [3.163, 5.606, 16.386], [7.056, 2.256, 20.011], [10.49, 7.029, 17.819], [1.801, 2.203, 21.954], [9.352, 8.81, 17.806], [3.557, 3.499, 21.593], [0.417, 6.042, 16.044], [7.058, 3.506, 21.597], [5.835, 5.181, 15.541], [5.311, 9.897, 22.014], [4.096, 4.79, 14.634], [10.555, 7.498, 19.996], [3.552, 2.549, 17.98], [6.89, 10.261, 17.268], [7.818, 3.432, 16.743], [0.413, 9.806, 13.44], [3.019, 1.884, 14.268], [7.061, 10.226, 20.2], [8.814, 9.904, 22.011], [6.972, 1.888, 17.914], [3.561, 4.97, 20.202], [4.377, 3.133, 13.619], [4.953, 10.347, 16.27], [10.558, 10.225, 20.19], [5.332, 6.343, 18.305], [3.556, 2.249, 20.006], [9.825, 8.558, 15.125], [5.311, 0.84, 20.491], [10.561, 8.752, 21.58], [1.809, 0.837, 20.479], [10.55, 2.252, 20.0], [2.011, 1.124, 18.421], [7.546, 6.777, 13.598], [7.284, 7.478, 16.378], [8.809, 2.21, 21.963], [5.311, 6.088, 20.49], [5.537, 3.551, 17.9], [3.562, 8.751, 21.584], [7.071, 7.504, 20.005], [3.564, 7.497, 20.001], [3.563, 10.222, 20.193], [5.305, 4.649, 22.022], [10.335, 3.338, 16.212], [8.826, 1.363, 18.411], [1.81, 7.456, 21.949], [5.109, 1.016, 18.331], [3.502, 7.047, 17.703], [6.668, 5.189, 17.218], [8.821, 7.46, 21.962], [7.06, 4.976, 20.208], [4.115, 0.124, 14.353], [8.809, 0.844, 20.485], [1.81, 6.083, 20.483], [7.478, 8.472, 18.032], [5.304, 2.206, 21.967], [1.838, 3.544, 17.661], [5.316, 7.456, 21.96], [8.81, 4.654, 22.018], [10.56, 4.97, 20.197], [8.601, 6.199, 18.292], [7.066, 8.754, 21.59], [10.556, 3.5, 21.589], [1.812, 9.897, 22.004], [2.284, 3.705, 14.939], [6.573, 1.043, 13.159], [1.427, 4.554, 16.231], [4.176, 8.758, 17.006], [3.085, 8.066, 11.832], [3.536, 6.309, 13.622], [5.492, 10.224, 13.323], [0.697, 7.552, 15.34], [10.417, 9.42, 16.61]]}, "run_times": ["melt and quench of 2 cells with the learned potential PET-MAD, 64 runs (153 atoms): 2,022 to 5,559 s each on 4 vCPUs (AMD EPYC, Intel Xeon).", "r²SCAN relaxation, 128 runs (153 atoms): 87 to 717 s each on 16 vCPUs (AMD EPYC, Intel Xeon).", "HSE06 single point, 4 runs (153 atoms): 352 to 826 s each on 16 vCPUs (AMD EPYC, Intel Xeon)."]}